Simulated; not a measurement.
{"formula": "LaCoCuGa2", "space_group": "P4/nmm", "property": "magnetic ground state among collinear orders", "method": {"name": "r²SCAN", "program": "dft", "known_error": "On metals of V to Ni other than oxides and halides in our tests, it told rightly whether a magnet has a net moment or is an antiferromagnet in 82 of 96, made strong magnets' net moments 14% too large on average, and gave moments to 13 of 22 that have no magnetic order. Its competing phases and elements may have used any of our builds. Put on one zero, their energies agreed within 0.13 meV per atom in nine of ten, but about one magnetic run in fifty ended in another state."}, "notes": ["The moments are spins alone, and a site's is that within a sphere whose radius is about 0.4 of its atom's shortest bond.", "r²SCAN puts the magnetic metals Cr, Fe and Co too low in energy beside many of their compounds, so one that has been made can seem unstable, most of all where that element is among its competing phases.", "Plain r²SCAN's moments in the antiferromagnetic metals that we tested were about right where the measured ones are large, but 1 to 2 μB too high where those are about 2 μB or less. Plain r²SCAN also gives moments, small or large, to many metals that have no magnetic order."], "caution": "Some of these results are doubtful; see the notes after them.", "values": {"magnetic_order": "antiferromagnetic", "kind_of_order_is_decided_in_this_method": true, "net_moment_μB_per_formula_unit": 0.0, "site_moments_μB": {"Co": [1.28, -1.28]}, "list_of_orders": [{"order": "the ground state's order (spins opposed in all of the Co–Co pairs at 3.68 Å, none at 4.41 Å and none at 7.98 Å)", "energy_meV_per_magnetic_atom": -61}, {"order": "spins opposed in all of the Co–Co pairs at 3.68 Å, none at 4.41 Å and all at 7.98 Å", "energy_meV_per_magnetic_atom": -33}, {"order": "spins opposed in half of the Co–Co pairs at 3.68 Å, half at 4.41 Å and half at 7.98 Å", "energy_meV_per_magnetic_atom": -12.4}, {"order": "spins opposed in half of the Co–Co pairs at 3.68 Å, all at 4.41 Å and half at 7.98 Å", "energy_meV_per_magnetic_atom": -6.3}, {"order": "parallel spins", "energy_meV_per_magnetic_atom": 0}]}, "structure": {"origin_choice": 2, "cell": {"a": 4.386, "c": 9.345}, "sites": [["La", "2c", 0.25, 0.25, 0.2403], ["Co", "2c", 0.25, 0.25, 0.6068], ["Cu", "2a", 0.75, 0.25, 0], ["Ga", "2b", 0.75, 0.25, 0.5], ["Ga", "2c", 0.25, 0.25, 0.8614]], "relaxed_in": "r²SCAN", "starting_structure": "a calculated one from the Open Quantum Materials Database"}, "ground_state": {"method": "r²SCAN", "program": "dft", "energy_above_hull_meV_per_atom": 124}, "notes_on_the_results": {"notes": ["By their coarse meshes of k-points, the list's energies can be several meV off.", "Spins are opposed in all of the Co–Co pairs at 3.69 Å and in none at 4.39 Å. The spins form (001) layers 2.0 to 7.3 Å apart, two up and two down.", "This is the lowest state found from seven collinear starts. The list's distances and energies, per Co, are from rougher runs with fewer k-points, on the structure relaxed from parallel spins. With the two compared states relaxed and with the full k-points, this state lies 61 meV per Co below parallel spins. The list leaves out further states, from +20 up."]}}